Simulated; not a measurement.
{"formula": "HfZr12Zn3", "space_group": "P4/mmm", "property": "relaxed structure and formation energy", "method": {"name": "r²SCAN", "program": "dft", "known_error": "On alloys and other crystals with few anions or none in our tests, it missed measured formation enthalpies by 0.05 eV per atom and volumes by 1.5% on average. Its competing phases and elements may have used any of our builds. Put on one zero, their energies agreed within 0.13 meV per atom in nine of ten, but about one magnetic run in fifty ended in another state."}, "notes": ["A learned potential took the relaxation's first steps, and DFT finished it. No distortion of lower symmetry was looked for, except any that an order of spins or orbitals brings, so the crystal may be unstable against one.", "The values with spin–orbit coupling rest on a further run, with no atom moved. All the others leave it out.", "The hull is built from a list of measured and predicted phases of these elements, in the same method. Most of those were relaxed by a learned potential and then loosely by DFT, which in a few left the potential's cell as it was.", "In our tests the cohesive energies of 22 transition metals missed by 0.4 eV per atom on average, and a compound carries its elements' errors in proportion.", "The states at the Fermi level are averaged over about 0.1 eV.", "A label such as Zr1 counts that element's sites, in the structure's order.", "The formation energy is relative to hcp Hf, ω-Zr (lower in r²SCAN than its usual form) and hcp Zn.", "Our list of phases has no other structure of this formula, so none was compared."], "values": {"formation_energy_eV_per_atom": -0.074, "energy_above_hull_meV_per_atom": 53, "cohesive_energy_eV_per_atom": 5.02, "band_gap_eV": 0.0, "states_at_fermi_level_per_eV_per_atom": 0.9, "unenhanced_sommerfeld_coefficient_mJ_per_K2_per_mol_of_atoms": 2.11, "density_g_per_cm3": 7.19, "volume_Å3_per_atom": 21.2, "magnetic_order": "none", "formation_energy_with_spin_orbit_eV_per_atom": -0.075, "band_gap_with_spin_orbit_eV": 0.0, "states_at_fermi_level_with_spin_orbit_per_eV_per_atom": 0.89, "dimensions_of_bonding": 3, "is_polar": false, "nearest_neighbours_Å": {"Zr–Zr": 3.04, "Zr–Zn": 3.06, "Hf–Zr": 3.11}, "neighbours": {"Hf": "12 Zr (4 at 3.11 and 8 at 3.17 Å) [cuboctahedron]", "Zr1": "4 Hf at 3.11 Å and 8 Zr at 3.17 Å [cuboctahedron]", "Zr2, Zr3 and Zr5": "8 Zr at 3.04 to 3.13 Å and 4 Zn at 3.06 to 3.11 Å [cuboctahedron]", "Zr4": "8 Zr (4 at 3.11, 2 at 3.13 and 2 at 3.17 Å), 2 Zn at 3.12 Å and 2 Hf at 3.17 Å [cuboctahedron]", "Zn1 and Zn2": "12 Zr at 3.06 to 3.12 Å [cuboctahedron]"}, "lowest_mixture_of_other_formulas": [{"formula": "Zr", "share_of_atoms": 0.438}, {"formula": "ZrZn", "space_group": "Pm-3m", "share_of_atoms": 0.375, "formation_energy_eV_per_atom": -0.322, "structure_is_from": "the Materials Project"}, {"formula": "HfZr2", "space_group": "P6/mmm", "share_of_atoms": 0.188, "formation_energy_eV_per_atom": -0.03, "structure_is_from": "OQMD"}], "energy_above_that_mixture_meV_per_atom": 53}, "structure": {"cell": {"a": 4.398, "c": 17.535}, "sites": [["Hf", "1a", 0, 0, 0], ["Zr", "1c", 0.5, 0.5, 0], ["Zr", "1d", 0.5, 0.5, 0.5], ["Zr", "2h", 0.5, 0.5, 0.2576], ["Zr", "4i", 0, 0.5, 0.1304], ["Zr", "4i", 0, 0.5, 0.3777], ["Zn", "1b", 0, 0, 0.5], ["Zn", "2g", 0, 0, 0.2564]], "relaxed_in": "r²SCAN", "before_relaxation": {"source": "a calculated one from the Alexandria database", "space_group": "P4/mmm", "cell": {"a": 4.413, "c": 17.55}, "sites": [["Hf", "1a", 0, 0, 0], ["Zr", "1c", 0.5, 0.5, 0], ["Zr", "1d", 0.5, 0.5, 0.5], ["Zr", "2h", 0.5, 0.5, 0.2565], ["Zr", "4i", 0, 0.5, 0.1295], ["Zr", "4i", 0, 0.5, 0.3772], ["Zn", "1b", 0, 0, 0.5], ["Zn", "2g", 0, 0, 0.2558]]}}, "notes_on_the_results": {"notes": ["No lower state came from starting with parallel or opposed spins."]}, "run_times": {"relaxation_and_ground_state": ["The learned potential PET-MAD, first guess at the structure, which DFT may not use (16 atoms): 11 s on 4 vCPUs (AMD EPYC).", "r²SCAN single point, 17 runs (16 atoms): from 24 s (98 k-points, light settings) to 83 s (98 k-points, spin-polarised, light settings) on 4 vCPUs (Intel Xeon), summing to 15 min.", "r²SCAN single point, 5 runs: from 26 s (32 atoms, 49 k-points, spin-polarised, light settings) to 52 s (32 atoms, 64 k-points, spin-polarised, light settings) on 16 vCPUs (Intel Xeon), summing to 2.8 min.", "r²SCAN relaxation (16 atoms, 144 k-points, 6 steps): 24 s on 16 vCPUs (Intel Xeon).", "r²SCAN single point with band energies (16 atoms, 243 k-points, bands at 100 k-points): 19 s on 16 vCPUs (Intel Xeon).", "r²SCAN single point with density of states (16 atoms, 50 k-points, 400-point k-mesh for the density of states): 14 s on 16 vCPUs (Intel Xeon).", "r²SCAN+SOC single point with density of states (16 atoms, 50 k-points, 400-point k-mesh for the density of states): 41 s on 16 vCPUs (Intel Xeon).", "Together these used 2.2 vCPU-hours."]}}